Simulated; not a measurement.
{"formula": "Li2PdO2", "space_group": "Immm", "property": "point defect", "of": {"defect": "O vacancy"}, "method": {"name": "DD-RSH-CAM supercell at one k-point, with the atoms held where r²SCAN left them after a search in PBEsol, and corrected for its size", "program": "VASP 6.6.1, with our DFT code for the band gap and the permittivities, and pydefect 0.10.1 for the correction", "known_error": "Seven anion vacancies' levels were 0.2 eV from measured ones on average."}, "notes": ["Charges from +2 to −2 were calculated, in a supercell of 80 atoms whose images lie 9.6 Å apart. There, at one mean-value k-point, away from Γ, VASP relaxed ten defect structures with PBEsol, and then, with r²SCAN, the best at each charge that the defect held. A relaxation stops, often at its first step in the second functional, once it is predicted to gain under 4 meV more in the first or 8 meV in the second, and that gain is counted. One that runs out of steps may have up to 50 meV left. The size correction (after Kumagai and Oba) uses a static permittivity of 5.7 to 14.4 by axis.", "VASP then ran DD-RSH-CAM on four of the defect's structures and on the perfect cell, with the atoms held. Those are the states that were stable in r²SCAN or might become so, and the hybrid hasn't tested any other charge. The valence-band top is the perfect cell's highest level, moved by r²SCAN's step from its k-point to the true top, and the gap of 4.8 eV is DD-RSH-CAM's by our DFT code. DD-RSH-CAM's share of exact exchange falls from 100% at short range to 20% at long range, which is the inverse of the crystal's electronic permittivity, and is half way between at 0.4 Å. Where a band edge is made of d levels whose shell isn't full, DD-RSH-CAM's gap can be far too wide: by 1 to 3 eV in the monoxides from MnO to NiO (Liu et al., 2020, J. Phys.: Condens. Matter 32, 015502). In our tests it is 0.7 eV too wide in TiO₂, whose shell is empty, and in LiCoO₂, whose cobalt has no moment, it is 6.5 eV where HSE06 gives 4.2.", "The remaining notes are on the crystal's structure and ground state.", "In our tests on compounds of Rh, Ir, Pd, Pt or Au with oxygen or a halogen, the gap in r²SCAN was typically 30 to 50% narrower than HSE06's, which may itself be too wide."], "caution": "Some of these results are doubtful; see the notes after them.", "structure": {"cell": {"a": 2.991, "b": 3.743, "c": 9.203}, "sites": [["Li", "4i", 0, 0, 0.2992], ["Pd", "2a", 0, 0, 0], ["O", "4j", 0.5, 0, 0.1509]], "relaxed_in": "r²SCAN", "starting_structure": "a measured one from the Crystallography Open Database"}, "values": {"host_band_gap_eV": 4.84, "stable_charges": [1, 0, -1], "transition_levels": [{"charges": "+1/0", "above_valence_band_eV": 1.4, "below_conduction_band_eV": 3.45}, {"charges": "0/-1", "above_valence_band_eV": 3.24, "below_conduction_band_eV": 1.61}]}, "ground_state": {"method": "r²SCAN", "program": "our DFT code", "energy_above_hull_meV_per_atom": 0, "magnetic_order": "none"}, "notes_on_the_results": {"notes": ["As the Fermi level rises through the gap, the defect's charge goes from +1 to 0, then −1. (+1/0) lies 1.40 eV above the valence-band top and 3.45 eV below the conduction-band bottom. (0/−1) lies 3.24 eV above the valence-band top and 1.61 eV below the conduction-band bottom.", "Counting from the valence-band top, the study from r²SCAN's energies, in HSE06's gap of 3.2 eV, has (0/−1) at 2.45 eV. That puts (0/−1) 0.75 eV below HSE06's conduction-band bottom.", "At a charge of +1, with one unpaired electron and 77% of the atoms' spin on two Pd and two O, its 4 nearest Li (at first 1.93 to 2.02 Å away) move by up to 0.2 Å outwards, and its 2 nearest Pd (at first 2.04 Å away) move about 0.1 Å inwards. At a charge of 0, its 4 nearest Li (at first 1.93 to 2.02 Å away) move by up to 0.2 Å outwards, and its 2 nearest Pd (at first 2.04 Å away) move about 0.15 Å inwards. At a charge of −1, with one unpaired electron and 80% of the atoms' spin on two Pd, its 4 nearest Li (at first 1.93 to 2.02 Å away) move by up to 0.2 Å outwards, and its 2 nearest Pd (at first 2.04 Å away) move about 0.2 Å inwards.", "At a charge of +1, DD-RSH-CAM leaves a force of 1.7 eV/Å, net of any in the perfect cell, on an atom, so that state might gain up to some tenths of an eV by relaxing.", "In the study in r²SCAN, the last hole at a charge of +1 is bound hardly more deeply, if at all, than one that traps itself in the perfect crystal, which gains perhaps 0.23 eV with its self-interaction avoided. So it may belong or pass to the host, and that charge may not be stable."]}, "run_times": {"this_property": ["Our DFT code, r²SCAN DFPT permittivity and Born charges with their ground state (5 atoms, 320 k-points, further k-points of its own for the field's response): 23 s on 4 vCPUs (AMD EPYC).", "Our DFT code, RPA@r²SCAN dielectric matrix at one q-point with its ground state (5 atoms, 9 k-points, 462 empty bands, 150 eV screening cutoff): 3 s on 4 vCPUs (Intel Xeon).", "Our DFT code, DD-RSH-CAM single point (5 atoms, 243 k-points): 27 s on 16 vCPUs (Intel Xeon).", "Our DFT code, DD-RSH-CAM's screened stand-in single point with band energies (5 atoms, 243 k-points, bands at 6 k-points): 41 s on 16 vCPUs (Intel Xeon).", "Our DFT code, r²SCAN single point (5 atoms, 200 k-points): 5 s on 4 vCPUs (AMD EPYC).", "Our DFT code, HSE06 single point with band energies (5 atoms, 243 k-points, bands at 6 k-points): 20 s on 16 vCPUs (AMD EPYC).", "Our DFT code, r²SCAN single point with band energies (5 atoms, 384 k-points, bands at 4 k-points): 7 s on 4 vCPUs (AMD EPYC).", "Our DFT code, r²SCAN DFPT Γ-point phonons, permittivity and Born charges with their ground state (5 atoms, 320 k-points, further k-points of its own for the field's response): 16 s on 16 vCPUs (AMD EPYC).", "pydefect, finite-size charge corrections, 14 runs: 2 to 3 s each on 4 vCPUs, summing to 33 s.", "Its runs, timed or not, include those on the perfect crystal, and the semilocal search for the defect's structures."]}}